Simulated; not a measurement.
{"formula": "Nb2Mn3Fe", "space_group": "P6_3/mmc", "property": "a calculation that gave no result", "of": {"calculation": "magnetocrystalline anisotropy", "settings": {"functional": "r2SCAN", "self-consistent": false}}, "method": {"name": "magnetocrystalline anisotropy, for the crystal as relaxed in r²SCAN", "program": "dft"}, "notes": ["The remaining notes are on the crystal's structure and ground state.", "r²SCAN puts the magnetic metals Cr, Fe and Co too low in energy beside many of their compounds, so one that has been made can seem unstable, most of all where that element is among its competing phases.", "r²SCAN can give a metal moments that are too large, or that the real one lacks, and can choose the wrong order."], "caution": "The crystal's structure or ground state is in some doubt; see the notes after the results.", "structure": {"cell": {"a": 4.912, "c": 7.965}, "sites": [["Nb", "4f", "1/3", "2/3", 0.0657], ["Mn", "6h", 0.8304, 0.6608, 0.25], ["Fe", "2a", 0, 0, 0]], "relaxed_in": "r²SCAN", "starting_structure": "a calculated one from the Open Quantum Materials Database"}, "ground_state": {"method": "r²SCAN", "program": "dft", "energy_above_hull_meV_per_atom": 22, "magnetic_order": "antiferromagnetic"}, "notes_on_the_results": {"notes": ["The anisotropy is not settled, since the spins' response to spin–orbit coupling comes out unstable. An unstable response may be the method's fault, or the calculated collinear order may be no minimum.", "The remaining notes are on the crystal's structure and ground state.", "A non-collinear magnetic order, of which none was calculated, is likely to be lower.", "In its magnetic order, a distortion strains the crystal by up to 1.3% and shifts atoms by up to 0.04 Å, which is averaged out in the structure that is given."]}, "run_times": {"this_calculation": ["r²SCAN single point with force-theorem magnetic anisotropy, stopped by an error, 3 runs (24 atoms, 128 k-points, spin-polarised): 2.0 to 5.5 min each on 16 vCPUs (AMD EPYC), summing to 9.9 min."]}}